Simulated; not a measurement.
{"formula": "Mg2ZrAg3", "space_group": "P4/mmm", "property": "relaxed structure and formation energy", "method": {"name": "r²SCAN", "program": "dft", "known_error": "On alloys and other crystals with few anions or none in our tests, it missed measured formation enthalpies by 0.05 eV per atom and volumes by 1.5% on average. Its competing phases and elements may have used any of our builds. Put on one zero, their energies agreed within 0.13 meV per atom in nine of ten, but about one magnetic run in fifty ended in another state."}, "notes": ["A learned potential took the relaxation's first steps, and DFT finished it. No distortion of lower symmetry was looked for, except any that an order of spins or orbitals brings, so the crystal may be unstable against one.", "The hull is built from a list of measured and predicted phases of these elements, in the same method. Most of those were relaxed by a learned potential and then loosely by DFT, which in a few left the potential's cell as it was.", "In our tests the cohesive energies of 22 transition metals missed by 0.4 eV per atom on average, and a compound carries its elements' errors in proportion.", "The states at the Fermi level are averaged over about 0.1 eV.", "A label such as Ag1 counts that element's sites, in the structure's order.", "The formation energy is relative to hcp Mg, ω-Zr (lower in r²SCAN than its usual form) and fcc Ag.", "Our list of phases has no other structure of this formula, so none was compared.", "r²SCAN can give a metal moments that are too large, or that the real one lacks, and can choose the wrong order."], "values": {"formation_energy_eV_per_atom": -0.143, "energy_above_hull_meV_per_atom": 39, "cohesive_energy_eV_per_atom": 3.1, "band_gap_eV": 0.0, "states_at_fermi_level_per_eV_per_atom": 0.44, "unenhanced_sommerfeld_coefficient_mJ_per_K2_per_mol_of_atoms": 1.04, "density_g_per_cm3": 6.86, "volume_Å3_per_atom": 18.71, "magnetic_order": "antiferromagnetic", "kind_of_order_is_decided_in_this_method": true, "net_moment_μB_per_formula_unit": 0.0, "dimensions_of_bonding": 3, "is_polar": false, "nearest_neighbours_Å": {"Mg–Ag": 2.84, "Zr–Ag": 3.01}, "neighbours": {"Mg": "8 Ag (4 at 2.84 and 4 at 2.87 Å) and 4 Mg at 3.23 Å", "Zr": "8 Ag at 3.01 Å and 4 Zr at 3.23 Å", "Ag1": "8 Mg at 2.87 Å and 4 Ag at 3.23 Å", "Ag2": "4 Mg at 2.84 Å, 4 Zr at 3.01 Å and 4 Ag at 3.23 Å"}, "shortest_distances_of_other_pairs_Å": {"Mg–Zr": 3.65}, "lowest_mixture_of_other_formulas": [{"formula": "MgAg", "space_group": "Pm-3m", "share_of_atoms": 0.667, "formation_energy_eV_per_atom": -0.211, "structure_is_from": "the Materials Project"}, {"formula": "ZrAg", "space_group": "P4/nmm", "share_of_atoms": 0.333, "formation_energy_eV_per_atom": -0.123, "structure_is_from": "the Materials Project"}], "energy_above_that_mixture_meV_per_atom": 39}, "structure": {"cell": {"a": 3.229, "c": 10.765}, "sites": [["Mg", "2g", 0, 0, 0.3391], ["Zr", "1a", 0, 0, 0], ["Ag", "1d", 0.5, 0.5, 0.5], ["Ag", "2h", 0.5, 0.5, 0.1824]], "relaxed_in": "r²SCAN", "before_relaxation": {"source": "a calculated one from the Alexandria database", "space_group": "P4/mmm", "cell": {"a": 3.261, "c": 10.778}, "sites": [["Mg", "2g", 0, 0, 0.3372], ["Zr", "1a", 0, 0, 0], ["Ag", "1d", 0.5, 0.5, 0.5], ["Ag", "2h", 0.5, 0.5, 0.1807]]}}, "run_times": {"relaxation_and_ground_state": ["The learned potential PET-MAD, first guess at the structure, which DFT may not use (6 atoms): 10 s on 4 vCPUs (Intel Xeon).", "r²SCAN single point, 10 runs: from 7 s (6 atoms, 288 k-points, light settings) to 34 s (6 atoms, 1,024 k-points, spin-polarised) on 4 vCPUs (AMD EPYC), summing to 3.5 min.", "r²SCAN single point, 6 runs (spin-polarised): from 18 s (24 atoms, 121 k-points, light settings) to 68 s (24 atoms, 256 k-points) on 16 vCPUs (AMD EPYC), summing to 3.7 min.", "r²SCAN relaxation, 6 runs (spin-polarised): from 14 s (6 atoms, 324 k-points, 7 steps) to 1.9 min (24 atoms, 256 k-points, 6 steps) on 16 vCPUs (AMD EPYC), summing to 5.3 min.", "r²SCAN single point, 2 runs (12 atoms, 144 k-points, spin-polarised, light settings): 35 to 43 s each on 4 vCPUs (AMD EPYC).", "r²SCAN single point with band energies (12 atoms, 512 k-points, bands at 120 k-points, spin-polarised): 33 s on 16 vCPUs (AMD EPYC).", "Together these used 2.9 vCPU-hours."]}}